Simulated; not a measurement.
{"formula": "RbTl4Br5", "space_group": "Immm", "property": "spin–orbit splittings at the band edges", "method": {"name": "r²SCAN with spin–orbit coupling", "program": "dft", "known_error": "In our tests on 11 semiconductors with no atom heavier than tellurium, r²SCAN's split-off energies were typically 5% under the measured ones (in Carrier and Wei, arXiv:cond-mat/0403409), while its gaps are usually too narrow, and its spin splittings have had only one test against measurement (Sakano et al., arXiv:1205.3005)."}, "notes": ["The bands, and so the gap, were made self-consistent with spin–orbit coupling, with no atom moved.", "The crystal has an inversion, which with time reversal keeps every level twofold, so no band's spins are split.", "Coordinates of k are in the reciprocal axes of the conventional cell.", "The remaining notes are on the crystal's structure and ground state.", "Without spin–orbit coupling, the gap in r²SCAN+rVV10 of a halide of Tl or Pb is typically about 10% too narrow.", "With spin–orbit coupling a gap in r²SCAN+rVV10 is usually too narrow, so it needn't be nearer the real one than the gap without."], "structure": {"cell": {"a": 4.703, "b": 6.643, "c": 23.504}, "sites": [["Rb", "2a", 0, 0, 0], ["Tl", "4i", 0, 0, 0.2022], ["Tl", "4i", 0, 0, 0.3995], ["Br", "2d", 0.5, 0, 0.5], ["Br", "4j", 0.5, 0, 0.1036], ["Br", "4j", 0.5, 0, 0.3015]], "relaxed_in": "r²SCAN+rVV10", "starting_structure": "a calculated one from the Alexandria database"}, "values": {"r²SCAN_gap_without_the_coupling_eV": 2.8, "r²SCAN_gap_with_the_coupling_eV": 2.52, "valence_top_at": "zone-boundary point k = (0.5, 0.5, 0.5)", "conduction_bottom_at": "near k = (0, 0.5, 0)", "valence_spin_splitting_meV": 0, "valence_spin_splitting_coefficient_α_eV_Å": 0, "conduction_spin_splitting_meV": 0, "conduction_spin_splitting_coefficient_α_eV_Å": 0}, "ground_state": {"method": "r²SCAN+rVV10", "program": "dft", "energy_above_hull_meV_per_atom": 29, "magnetic_order": "none"}, "notes_on_the_results": {"notes": ["Without the coupling, neither edge is a threefold level that lies clear of the other bands, so no split-off energy is given."]}, "run_times": {"this_property": ["r²SCAN single point, 2 runs (10 atoms): 6 s (25 k-points) and 12 s (120 k-points) on 4 vCPUs (Intel Xeon).", "r²SCAN single point with band energies, 3 runs (10 atoms, 25 k-points): from 11 s (bands at 13 k-points) to 21 s (bands at 40 k-points) on 4 vCPUs (Intel Xeon), summing to 51 s.", "r²SCAN+SOC single point with band energies (10 atoms, 25 k-points, with a search for the band edges over many further k-points): 21 s on 16 vCPUs (Intel Xeon).", "Together these used 10 vCPU-minutes."]}}